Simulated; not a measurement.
{"material": "amorphous Al₅₀Si₅₀ oxide", "family": "amorphous high-κ oxides", "design": {"base": "Al", "second": "Si", "second_percent": 50, "third": null, "third_percent": 0, "fourth": null, "fourth_percent": 0, "nitrogen": 0}, "nominal_atomic_percent": {"Al": 18.18, "O": 63.64, "Si": 18.18}, "method": "One cell of this glass, which learned potentials quenched from the melt and DFT then relaxed. One cell's values scatter about the glass's. Springs kept the hot anions from pairing. So fast a quench leaves more disorder than a real glass has, and the composition may really crystallise or unmix. VASP then calculated the cells in r²SCAN+rVV10 at one k-point, without spin. A cell counts as relaxed if no force is over 0.15 eV/Å. A learned potential proposes how the ions follow a strain or a field, and directions in which it slides are pinned. That can leave one cell's modulus a fifth too high. The moduli are Voigt's averages, an upper bound. Neighbours are counted within 1.32 times the cation's usual distance to its three nearest anions, and their means are over the cations. The mean bond length averages each kind of bond's median. The formation energy is from the elements' crystals and molecules, whose runs had their own cutoff and k-meshes, with no correction. The electrons' responses are plain r²SCAN's. The spectrum is of independent electrons on a finer mesh, with the empty bands raised by HSE06's shift. Tauc's line is fitted where α is 30,000 to 200,000 per cm, and no gap is given where it ends well below the cells' lowest transitions. The index is at 633 nm, from ε∞ in a finite field, with that spectrum's dispersion.", "check_against_measurements": {"summary": "Against measurements on dense films and bulk glasses of oxides and oxynitrides, this method's mean error, and its root-mean-square error in a change, were: density 1% low and 5% (45 cases); Young's modulus 18% low and 21% (29 cases); index 1% high and 3% (34 cases); dielectric constant κ 3% low and 37% (76 cases); Tauc gap 13% low and 23% (31 cases, and 1 with no value). Over amorphous materials of all sorts, they were 1% high and 2% for 50 bond lengths, and 1% high and 13% for 53 coordination numbers. No formation energy or thermal conductivity was compared.", "properties": {"density": {"bar": "met", "least_change_taken_as_resolved": "12%"}, "Young's modulus": {"bar": "missed, with an error in a change of 21% (23% among films), against a bar of 11% and 64% for predicting no change", "least_change_taken_as_resolved": "26%"}, "refractive index": {"bar": "missed, with an error in a change of 4.1% among films, against a bar of 3.5% and 19% for predicting no change", "least_change_taken_as_resolved": "7%"}, "dielectric constant κ": {"bar": "missed, with an error in a change of 37% (45% among films), against a bar of 15% and 90% for predicting no change", "least_change_taken_as_resolved": "57%"}, "Tauc gap": {"bar": "missed, with an error in a change of 23%, against a bar of 9% and 39% for predicting no change", "least_change_taken_as_resolved": "26%"}, "mean bond length": {"bar": "missed, with an error in a change of 2.7% among films, against a bar of 2% and 22% for predicting no change", "least_change_taken_as_resolved": "4%"}, "mean coordination number": {"bar": "missed, with an error in a change of 13% (15% among films), against a bar of 10% and 69% for predicting no change", "least_change_taken_as_resolved": "17%"}}}, "atoms_in_the_cell": {"Al": 18, "O": 63, "Si": 18}, "density_g_per_cm3": 2.44, "youngs_modulus_gpa": 82.337, "mean_coordination": 4.167, "mean_bond_length_angstrom": 1.714, "formation_energy_ev_per_atom": -3.035, "bulk_modulus_gpa": 53.456, "shear_modulus_gpa": 33.113, "failures": [], "structure_from_the_learned_potential": {"cubic_cell_side_angstrom": 11.095, "positions_angstrom": {"Al": [[9.002, 9.537, 6.631], [4.79, 3.702, 10.746], [10.493, 8.36, 3.959], [9.651, 5.605, 4.586], [0.638, 0.157, 6.982], [7.434, 7.64, 5.253], [5.587, 9.699, 5.742], [4.151, 7.914, 4.193], [0.142, 6.466, 1.828], [10.466, 2.386, 1.207], [9.505, 6.625, 7.522], [7.452, 8.086, 8.715], [1.904, 2.227, 11.059], [7.549, 4.13, 0.972], [0.941, 8.348, 6.86], [7.794, 1.981, 10.594], [9.992, 9.068, 9.323], [7.898, 10.154, 3.843]], "O": [[3.252, 6.464, 4.232], [2.692, 2.916, 7.289], [3.436, 0.71, 8.157], [9.685, 9.957, 3.418], [0.577, 4.317, 7.626], [4.2, 4.302, 5.398], [10.479, 8.163, 7.749], [5.099, 5.405, 11.008], [9.195, 4.031, 4.024], [1.788, 9.786, 7.506], [8.369, 9.532, 8.323], [7.87, 5.976, 4.656], [10.074, 5.994, 0.618], [5.187, 2.278, 6.794], [8.873, 2.976, 0.7], [10.652, 10.702, 9.152], [0.027, 1.682, 10.771], [7.068, 0.466, 10.912], [4.867, 8.19, 2.654], [6.766, 3.711, 5.213], [5.078, 2.125, 4.163], [4.613, 9.747, 7.159], [1.602, 6.761, 6.961], [6.672, 7.323, 1.072], [10.218, 10.71, 6.439], [2.709, 0.721, 10.988], [9.282, 8.156, 5.321], [8.958, 1.761, 9.311], [9.614, 5.665, 8.976], [7.45, 9.764, 5.685], [2.252, 9.389, 0.751], [1.701, 0.311, 5.602], [6.889, 9.862, 1.761], [5.509, 0.972, 1.967], [0.734, 8.848, 5.106], [1.595, 5.583, 1.57], [1.121, 10.62, 3.238], [7.499, 0.754, 3.673], [0.407, 1.672, 8.084], [7.71, 5.529, 10.857], [0.112, 8.484, 10.487], [0.333, 8.204, 2.055], [10.869, 10.469, 1.069], [2.926, 4.001, 3.176], [6.481, 3.132, 11.064], [4.526, 2.883, 9.258], [8.76, 7.791, 10.0], [3.31, 9.593, 9.502], [1.044, 3.034, 1.426], [7.448, 8.373, 3.498], [10.534, 6.58, 3.493], [10.366, 5.792, 6.186], [3.163, 9.306, 4.62], [7.837, 7.189, 7.192], [5.599, 7.952, 5.325], [1.725, 3.285, 9.71], [6.127, 7.4, 9.555], [1.534, 4.761, 5.202], [5.391, 10.627, 4.3], [7.008, 4.436, 2.568], [4.787, 10.197, 0.323], [10.266, 1.368, 2.574], [3.303, 3.444, 0.655]], "Si": [[10.757, 10.967, 2.611], [5.881, 0.873, 3.553], [7.616, 4.414, 4.05], [5.279, 3.108, 5.407], [9.198, 6.245, 10.411], [4.022, 2.202, 7.919], [3.244, 10.306, 10.96], [6.241, 6.489, 10.859], [6.056, 10.984, 0.896], [10.431, 1.16, 9.387], [0.658, 9.14, 0.736], [0.887, 5.413, 6.508], [3.012, 4.93, 4.496], [2.252, 4.144, 1.734], [6.37, 8.374, 2.241], [1.384, 3.079, 8.201], [1.801, 10.127, 4.63], [3.362, 10.2, 8.028]]}}, "structure_relaxed_by_dft": {"cubic_cell_side_angstrom": 11.08, "positions_angstrom": {"Al": [[8.981, 9.549, 6.591], [4.789, 3.688, 10.74], [10.473, 8.349, 3.95], [9.647, 5.586, 4.578], [0.644, 0.169, 6.963], [7.428, 7.626, 5.248], [5.58, 9.692, 5.728], [4.143, 7.896, 4.193], [0.141, 6.458, 1.828], [10.456, 2.397, 1.215], [9.489, 6.616, 7.507], [7.43, 8.088, 8.687], [1.901, 2.22, 11.056], [7.534, 4.129, 0.968], [0.936, 8.333, 6.848], [7.794, 1.976, 10.587], [9.985, 9.053, 9.295], [7.867, 10.142, 3.79]], "O": [[3.24, 6.453, 4.238], [2.688, 2.914, 7.278], [3.422, 0.707, 8.144], [9.66, 9.939, 3.401], [0.565, 4.308, 7.627], [4.201, 4.31, 5.413], [10.472, 8.14, 7.742], [5.096, 5.391, 11.003], [9.189, 4.021, 3.995], [1.789, 9.769, 7.49], [8.361, 9.523, 8.288], [7.869, 5.961, 4.657], [10.041, 5.987, 0.632], [5.181, 2.261, 6.781], [8.863, 2.979, 0.702], [10.642, 10.684, 9.144], [0.033, 1.68, 10.77], [7.089, 0.452, 10.924], [4.865, 8.15, 2.65], [6.771, 3.703, 5.218], [5.064, 2.155, 4.145], [4.62, 9.731, 7.158], [1.6, 6.748, 6.953], [6.681, 7.338, 1.042], [10.213, 10.705, 6.421], [2.724, 0.721, 10.99], [9.272, 8.152, 5.319], [8.952, 1.769, 9.3], [9.604, 5.652, 8.961], [7.431, 9.756, 5.649], [2.247, 9.374, 0.761], [1.715, 0.318, 5.592], [6.881, 9.864, 1.819], [5.483, 0.981, 1.961], [0.732, 8.836, 5.099], [1.599, 5.584, 1.564], [1.113, 10.604, 3.232], [7.477, 0.767, 3.663], [0.416, 1.665, 8.081], [7.691, 5.521, 10.833], [0.109, 8.463, 10.469], [0.319, 8.197, 2.055], [10.84, 10.456, 1.06], [2.932, 3.995, 3.176], [6.475, 3.116, 11.051], [4.52, 2.875, 9.249], [8.742, 7.782, 9.971], [3.303, 9.582, 9.496], [1.044, 3.039, 1.433], [7.453, 8.332, 3.492], [10.525, 6.568, 3.491], [10.35, 5.779, 6.177], [3.162, 9.29, 4.605], [7.821, 7.181, 7.175], [5.593, 7.946, 5.311], [1.726, 3.28, 9.708], [6.108, 7.4, 9.528], [1.527, 4.734, 5.202], [5.365, 10.637, 4.301], [6.985, 4.444, 2.562], [4.797, 10.164, 0.331], [10.258, 1.375, 2.579], [3.302, 3.441, 0.655]], "Si": [[10.734, 10.954, 2.606], [5.86, 0.892, 3.548], [7.607, 4.406, 4.042], [5.277, 3.113, 5.406], [9.182, 6.236, 10.395], [4.018, 2.195, 7.908], [3.247, 10.287, 10.958], [6.227, 6.486, 10.831], [6.052, 10.971, 0.912], [10.424, 1.158, 9.38], [0.651, 9.127, 0.731], [0.881, 5.399, 6.506], [3.006, 4.917, 4.503], [2.258, 4.145, 1.735], [6.369, 8.344, 2.245], [1.384, 3.076, 8.199], [1.8, 10.114, 4.622], [3.357, 10.182, 8.018]]}}, "run_times": ["melt and quench on the learned potential PET-MAD-S 1.6, 6 runs (99 atoms): 3,460 to 7,322 s each on 4 vCPUs (AMD EPYC, Intel Xeon).", "r²SCAN+rVV10 relaxation in VASP, 6 runs (99 atoms): 212 to 810 s each on 16 vCPUs (AMD EPYC, Intel Xeon).", "r²SCAN response to a field in VASP, 4 runs (99 atoms): 563 to 975 s each on 16 vCPUs (AMD EPYC, Intel Xeon).", "r²SCAN+rVV10 force constants in VASP, 4 runs (99 atoms): 363 to 552 s each on 16 vCPUs (AMD EPYC, Intel Xeon).", "r²SCAN+rVV10 elastic constants in VASP, 6 runs (99 atoms): 612 to 950 s each on 16 vCPUs (AMD EPYC, Intel Xeon).", "HSE06 levels in VASP, 4 runs (99 atoms): 80 to 132 s each on 16 vCPUs (AMD EPYC, Intel Xeon).", "r²SCAN optical spectrum in VASP, 4 runs (99 atoms): 340 to 632 s each on 16 vCPUs (AMD EPYC, Intel Xeon)."]}